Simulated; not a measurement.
{"formula": "K3Na(SeO4)2", "space_group": "P-3m1", "property": "refractive index and optical absorption", "method": {"name": "r²SCAN by independent particles, moved to HSE06's gap, without excitons, local fields, phonons or spin–orbit coupling", "program": "dft", "known_error": "In our tests on 54 crystals with direct gaps over 1.2 eV, it missed the refractive index measured below the gap by 3% on average, while Abbe numbers were about a quarter too high, and absorption near the edge was often only half the measured."}, "notes": ["The remaining notes are on the crystal's structure and ground state.", "A measured crystal that otherwise matches it is reported with a distortion to a lower symmetry, which the calculated one lacks.", "The gap in r²SCAN is typically 20 to 30% too narrow, by our tests."], "values": {"refractive_index_at_long_wavelengths": 1.6, "electronic_permittivity": 2.57, "refractive_index_at_589_nm": 1.62, "refractive_index_at_589_nm_by_polarisation": {"across c": 1.61, "along c": 1.63}, "birefringence_at_long_wavelengths": 0.022, "birefringence_at_589_nm": 0.023, "abbe_number": 60, "onset_of_direct_absorption_at_1_per_μm_eV": 6.76, "onset_above_band_gap_eV": 0.8, "onset_of_direct_absorption_at_10_per_μm_eV": 7.12, "direct_absorption_at_589_nm_per_μm": 0, "efficiency_of_an_ideal_solar_cell_0.5_μm_thick_by_direct_absorption_percent": 0.0}, "structure": {"cell": {"a": 5.84, "c": 7.478}, "sites": [["K", "1a", 0, 0, 0], ["K", "2d", "1/3", "2/3", 0.3373], ["Na", "1b", 0, 0, 0.5], ["Se", "2d", "1/3", "2/3", 0.778], ["O", "2d", "1/3", "2/3", 0.9956], ["O", "6i", 0.181, 0.819, 0.698]], "relaxed_in": "r²SCAN", "starting_structure": "a calculated one from the Materials Project"}, "ground_state": {"method": "r²SCAN", "program": "dft", "energy_above_hull_meV_per_atom": 0, "magnetic_order": "none"}, "notes_on_the_results": {"notes": ["Every transition is moved up by 1.26 eV, which makes the least direct gap 5.96 eV, as in HSE06. That is also its band gap.", "The transition across r²SCAN's least direct gap, at Γ, is forbidden or nearly so: its Kane energy 2|p|²/m is under 0.01 eV. The first transition at that point whose mean Kane energy is 1 eV or more lies 0.82 eV higher.", "Direct absorption that is under 1 per μm, but can still matter in a thick piece, begins at the least direct gap of 5.96 eV.", "Some polarisation reaches 1 per μm at 6.75 eV, and at 7.02 eV all of them do, a spread of 0.27 eV. By axis, it is first reached at 6.75 eV across c and 7.02 eV along c.", "Up to 13 eV, the mean ε₂, smoothed, has 5 peaks, of which the lowest in energy and the most prominent are 2.3 at 8.7 eV, 2.8 at 9.5 eV, 2.9 at 10.2 eV and 4.1 at 12.2 eV.", "The onsets share the error of HSE06's gap. In our tests on crystals other than halides to which it gave 4 to 6 eV, HSE06 missed 14 measured band gaps by 0.4 eV on average, nearly always too narrow, and 28 edges of absorption by as much, either way."]}, "run_times": {"this_property": ["HSE06 single point with band energies (14 atoms, 36 k-points, bands at 4 k-points): 17 s on 16 vCPUs (AMD EPYC).", "r²SCAN single point with independent-particle optics, 2 runs (14 atoms, 100 k-points): 9 s (1 k-point for the optics, 29 empty bands) and 7.4 min (46 empty bands) on 4 vCPUs (AMD EPYC).", "Together these used 35 vCPU-minutes."]}}